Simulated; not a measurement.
{"formula": "MnNiCu2", "space_group": "I-4m2", "property": "Bader charges", "method": {"name": "r²SCAN, with Bader's analysis of the density", "program": "our DFT code", "known_error": "In our tests on over 100 crystals, our DFT code's and VASP's mean charges of an element differed by 0.01 e in the median, and by about 0.3 e at most, in perchlorates, where our DFT code's match a calculation with all the electrons."}, "notes": ["A Bader charge is not an oxidation state: in a salt it's usually smaller, and in an alloy it also counts how the atoms share the space.", "Our own script averages the atoms' charges, and gives any maximum of the density on a bond between two like atoms of a non-metal or metalloid to those atoms.", "Electrons between the atoms, as in an electride, count as an atom's unless the density has a maximum there.", "The remaining notes are on the crystal's structure and ground state.", "r²SCAN can give a metal moments that are too large, or that the real one lacks, and can choose the wrong order."], "caution": "The crystal's structure or ground state is in some doubt; see the notes after the results.", "structure": {"cell": {"a": 3.632, "c": 7.152}, "sites": [["Mn", "2a", 0, 0, 0], ["Ni", "2c", 0, 0.5, 0.25], ["Cu", "2b", 0, 0, 0.5], ["Cu", "2d", 0, 0.5, 0.75]], "relaxed_in": "r²SCAN", "starting_structure": "a calculated one from the Alexandria database"}, "values": {"mean_charges_e": {"Mn": 0.67, "Ni": -0.29, "Cu": -0.19}, "mean_basin_volumes_Å3": {"Mn": 10.7, "Ni": 12.4, "Cu": 12.0}}, "ground_state": {"method": "r²SCAN", "program": "our DFT code", "energy_above_hull_meV_per_atom": 65, "magnetic_order": "ferromagnetic", "kind_of_order_is_decided_in_this_method": false}, "notes_on_the_results": {"notes": ["The remaining notes are on the crystal's structure and ground state.", "The magnetic order is undecided, since the lowest states are too close to rank with confidence."]}, "run_times": {"this_property": ["Our DFT code, r²SCAN single point with Bader charges (4 atoms, 4,500 k-points, spin-polarised): 2.2 min on 4 vCPUs (AMD EPYC)."]}}